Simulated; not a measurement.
{"property": "the formation energy of a kink in a step, from a kinked vicinal face", "crystal": "fcc Ni", "terrace": "(111)", "step": "the A step (close-packed, with a square microfacet)", "kinked_faces": "(659)", "series": ["Kinks in the A step (close-packed, with a square microfacet) on Ni(111), by the kinks' spacing", "Kinks every 3.5 periods in the A step (close-packed, with a square microfacet) between the (111) terraces of fcc crystals, by the crystal"], "method": "Plane-wave PAW DFT in VASP 6.6.1, in r²SCAN+rVV10, PBEsol, RPBE and LDA, with the dataset Ni (made for PBE), a cutoff of 400 eV and 0.3 eV of first-order Methfessel–Paxton smearing, from which the energies are extrapolated to none. In rVV10, b is 11.95. PBEsol relaxed the atoms, keeping their symmetry, until no force passed 0.009 eV/Å, with rough real-space projectors and at least 12 k-points in the whole zone. Each method's energy is a single point on that structure, stretched to the method's own bulk lattice, on at least 54 k-points in PBEsol and as dense a mesh in the others. Each slab's energy includes a small correction for the truncation of its Ewald sum. The runs began ferromagnetic, with collinear spins. There is no spin–orbit, zero-point or thermal term. No reconstruction was tried, though some real faces and edges have one.", "definitions": "At a kink a step moves sideways by one row of atoms. Its energy is that of a vicinal face with regularly kinked steps, less that of its terraces, from flat slabs, and less that of the same length of straight step, from a vicinal face with nearly the same terraces' width and thickness. It includes the kinks' interaction at this spacing. The distance between thermal kinks is an estimate for independent single kinks with no vibrational entropy: a × (1 + exp(ε/kT)/2), where a is the spacing of the edge's atoms and ε is the kink's energy. Each slab was cut from the bulk crystal with a centre of inversion, so that its two faces are alike, and no atom is held. Lengths are in Å, and atoms are listed from the outermost in. Neighbours are those within 2.94 Å as cut. An atom's move and the mean change in its distances to them are from the slab as cut. Its d centre is the mean energy of its filled d states, relative to the Fermi level. Its moment is that within its PAW sphere.", "kink_energy_meV": {"r²SCAN+rVV10": 175, "PBEsol": 188, "RPBE": 149, "LDA": 200}, "changes_in_PBEsol's_kink_energy_in_numerical_checks": {"slabs about 9.5 Å thick in place of 12.5": "+7 meV (4%)", "a k-mesh about 1.25 times as coarse each way": "-1 meV (0%)"}, "mean_distance_between_thermal_kinks_nm": {"25 °C": {"r²SCAN+rVV10": 110.0, "PBEsol": 180.0, "RPBE": 41.0, "LDA": 300.0}, "200 °C": {"r²SCAN+rVV10": 9.2, "PBEsol": 12.0, "RPBE": 5.0, "LDA": 17.0}, "400 °C": {"r²SCAN+rVV10": 2.8, "PBEsol": 3.3, "RPBE": 1.9, "LDA": 4.1}}, "straight_step's_energy_at_this_thickness_meV_per_period": {"r²SCAN+rVV10": 473, "PBEsol": 445, "RPBE": 360, "LDA": 470}, "in_PBEsol": {"kinked_slabs": [{"kinks'_spacing_ang": 8.6, "terraces'_mean_width_ang": 8.1, "missing_neighbours_per_kink_beyond_the_straight_step's": 1.0, "fall_in_the_kink's_energy_by_relaxation_meV": 23, "face": "(659)", "atoms": {"Ni": 83}, "thickness_in_the_terrace's_layers": 6.2, "cell_ang": [[8.827, 0.0, 0.0], [0.679, 8.091, 0.0], [0.0, 0.0, 23.9]], "upper_face's_atoms_that_lack_neighbours": ["Ni at 7.16 7.10 17.77; 6 neighbours; moved by +0.03 -0.08 -0.14; bonds -2.8%; d centre -1.62 eV; 0.77 μB", "Ni at 0.67 6.54 17.64; 7 neighbours; moved by -0.01 -0.07 -0.12; bonds -2.2%; d centre -1.69 eV; 0.74 μB", "Ni at 3.04 5.99 17.50; 7 neighbours; moved by -0.02 -0.05 -0.12; bonds -1.9%; d centre -1.68 eV; 0.73 μB", "Ni at 5.43 5.46 17.39; 8 neighbours; moved by +0.00 -0.01 -0.08; bonds -1.1%; d centre -1.75 eV; 0.71 μB", "Ni at 7.81 4.87 17.27; 9 neighbours; moved by +0.00 -0.03 -0.05; bonds -1.0%; d centre -1.84 eV; 0.69 μB", "Ni at 1.36 4.31 17.13; 9 neighbours; moved by +0.01 -0.02 -0.05; bonds -0.9%; d centre -1.85 eV; 0.69 μB", "Ni at 3.74 3.76 17.00; 9 neighbours; moved by +0.01 +0.00 -0.04; bonds -0.7%; d centre -1.83 eV; 0.68 μB", "Ni at 6.12 3.19 16.86; 9 neighbours; moved by +0.00 +0.00 -0.03; bonds -0.6%; d centre -1.84 eV; 0.69 μB", "Ni at 8.49 2.62 16.72; 9 neighbours; moved by +0.00 +0.00 -0.02; bonds -0.7%; d centre -1.84 eV; 0.68 μB", "Ni at 2.04 2.06 16.58; 9 neighbours; moved by +0.00 +0.00 -0.02; bonds -0.6%; d centre -1.84 eV; 0.69 μB", "Ni at 4.41 1.50 16.46; 9 neighbours; moved by +0.00 +0.01 +0.00; bonds -0.5%; d centre -1.82 eV; 0.69 μB", "Ni at 6.79 0.92 16.35; 10 neighbours; moved by +0.00 +0.01 +0.04; bonds +0.0%; d centre -1.88 eV; 0.65 μB", "Ni at 0.34 0.35 16.21; 10 neighbours; moved by +0.00 +0.01 +0.05; bonds +0.1%; d centre -1.87 eV; 0.66 μB", "Ni at 3.39 7.88 16.06; 10 neighbours; moved by +0.00 +0.02 +0.05; bonds -0.1%; d centre -1.88 eV; 0.67 μB", "Ni at 5.74 7.32 15.91; 11 neighbours; moved by -0.03 +0.03 +0.03; bonds -0.3%; d centre -2.02 eV; 0.65 μB"]}], "straight_slab": {"terraces'_width_ang": 7.8, "face": "(335)", "atoms": {"Ni": 23}, "thickness_in_the_terrace's_layers": 6.3, "cell_ang": [[2.448, 0.0, 0.0], [1.224, 8.027, 0.0], [0.0, 0.0, 23.6]], "upper_face's_atoms_that_lack_neighbours": ["Ni at 1.22 6.48 17.49; 7 neighbours; moved by +0.00 -0.06 -0.12; bonds -1.9%; d centre -1.67 eV; 0.73 μB", "Ni at 2.45 4.47 17.03; 9 neighbours; moved by +0.00 -0.01 -0.05; bonds -0.9%; d centre -1.85 eV; 0.69 μB", "Ni at 1.22 2.44 16.54; 9 neighbours; moved by +0.00 +0.01 -0.02; bonds -0.6%; d centre -1.84 eV; 0.69 μB", "Ni at 2.45 0.39 16.07; 10 neighbours; moved by +0.00 +0.02 +0.05; bonds +0.1%; d centre -1.86 eV; 0.66 μB"]}}, "bulk_lattices_ang": {"r²SCAN+rVV10": {"a": 3.47}, "PBEsol": {"a": 3.462}, "RPBE": {"a": 3.554}, "LDA": {"a": 3.426}}, "bulk_moments_muB": {"r²SCAN+rVV10": 0.73, "PBEsol": 0.63, "RPBE": 0.66, "LDA": 0.6}, "run_times": ["r²SCAN+rVV10 fit of a bulk lattice, in VASP (1 atoms): 470 s on 16 vCPUs (AMD EPYC).", "PBEsol fit of a bulk lattice, in VASP (1 atoms): 123 s on 16 vCPUs (AMD EPYC).", "RPBE fit of a bulk lattice, in VASP (1 atoms): 62 s on 16 vCPUs (Intel Xeon).", "LDA fit of a bulk lattice, in VASP (1 atoms): 122 s on 16 vCPUs (AMD EPYC).", "PBEsol relaxation of a slab, in VASP, 12 runs (4 to 23 atoms): 81 to 776 s each on 16 vCPUs (AMD EPYC).", "r²SCAN+rVV10 single point of a slab, in VASP, 11 runs (4 to 23 atoms): 374 to 4,939 s each on 16 vCPUs (AMD EPYC).", "PBEsol relaxation of a slab, in VASP, 2 runs (63 to 83 atoms): 2,783 to 3,704 s each on 32 vCPUs (AMD EPYC).", "r²SCAN+rVV10 single point of a slab, in VASP (83 atoms): 34,320 s on 32 vCPUs (AMD EPYC).", "PBEsol single point of a slab, in VASP, 13 runs (4 to 23 atoms): 95 to 1,869 s each on 16 vCPUs (AMD EPYC, Intel Xeon).", "PBEsol single point of a slab, in VASP, 3 runs (63 to 83 atoms): 6,247 to 19,364 s each on 32 vCPUs (AMD EPYC).", "RPBE single point of a slab, in VASP, 11 runs (4 to 23 atoms): 90 to 1,719 s each on 16 vCPUs (AMD EPYC).", "RPBE single point of a slab, in VASP (83 atoms): 24,041 s on 32 vCPUs (AMD EPYC).", "LDA single point of a slab, in VASP, 11 runs (4 to 23 atoms): 121 to 2,387 s each on 16 vCPUs (AMD EPYC).", "LDA single point of a slab, in VASP (83 atoms): 22,398 s on 32 vCPUs (AMD EPYC)."]}